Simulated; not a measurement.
{"formula": "Rb2In3", "space_group": "I4/mmm", "property": "effective masses", "method": {"name": "r²SCAN without spin–orbit coupling or phonons, as the bare bands' conductivity masses, averaged over each edge's carriers at 300 K", "program": "The DFT code and BoltzTraP2 26.3.1"}, "notes": ["A carrier's mass is the harmonic mean over directions.", "The distance to the next band is the least at one k-point, among the states within 0.1 eV of the edge.", "Spin–orbit coupling on its heavy atoms can change the masses markedly.", "Coordinates of k are in the reciprocal axes of the conventional cell."], "caution": "Some of these results are doubtful; see the notes after them.", "values": {"electron_mass_mₑ": 0.12, "electron_masses_by_direction_mₑ": {"in the ab plane": 0.081, "along c": 0.76}, "electron_density_of_states_mass_mₑ": 0.72, "effective_density_of_conduction_states_at_300_K_per_cm3": 1.5e+19, "conduction_bottom_at": "zone-boundary point k = (0.5, 0.5, 0)", "distance_to_the_next_conduction_band_eV": 0.38, "hole_mass_mₑ": 1.1, "hole_masses_by_direction_mₑ": {"in the ab plane": 0.81, "along c": 2.6}, "hole_density_of_states_mass_mₑ": 2.2, "effective_density_of_valence_states_at_300_K_per_cm3": 8.4e+19, "valence_top_at": "zone-boundary point k = (0.5, 0.5, 0.5)", "distance_to_the_next_valence_band_eV": 0.2}, "structure": {"cell": {"a": 6.914, "c": 15.941}, "sites": [["Rb", "4d", 0, 0.5, 0.25], ["Rb", "4e", 0, 0, 0.3905], ["In", "4e", 0, 0, 0.1468], ["In", "8i", 0.2956, 0, 0]], "relaxed_in": "r²SCAN", "starting_structure": "a calculated one from the Materials Project"}, "ground_state": {"method": "r²SCAN", "program": "dft", "energy_above_hull_meV_per_atom": 0, "magnetic_order": "none"}, "notes_on_the_results": {"notes": ["The conduction band comes within 0.02 eV of its bottom at the zone-boundary point k = (0.5, 0.5, 0.5) too.", "The gap of these bands, 0.28 eV, is well under HSE06's with spin–orbit coupling, 0.46, so a light band's mass is probably too light.", "The remaining notes are on the crystal's structure and ground state.", "In r²SCAN, a gap as narrow as this crystal's is often half the real one, or less."], "on_the_method": {"known_error": "These bands' gap is far from HSE06's, which our tests don't cover, and a light band's mass can then be off by a factor of two or more."}}, "run_times": {"this_property": ["r²SCAN single point with band energies, 2 runs (10 atoms, 75 k-points): 8 s (bands at 1 k-point) and 9 s (bands at 20 k-points) on 4 vCPUs (AMD EPYC).", "r²SCAN single point with band energies, 5 runs (10 atoms, 75 k-points): from 13 s (bands at 128 k-points) to 23 s (bands at 320 k-points) on 16 vCPUs (AMD EPYC), summing to 86 s.", "BoltzTraP2, band interpolation and Boltzmann transport (10 atoms, 5 bands, 610 irreducible k-points): 8 s on 4 vCPUs (Intel Xeon).", "Together these used 25 vCPU-minutes."]}}